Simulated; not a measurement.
{"formula": "Cu2Au6In", "space_group": "C2/m", "property": "Bader charges", "method": {"name": "r²SCAN, with Bader's analysis of the density", "program": "our DFT code", "known_error": "In our tests on over 100 crystals, our DFT code's and VASP's mean charges of an element differed by 0.01 e in the median, and by about 0.3 e at most, in perchlorates, where our DFT code's match a calculation with all the electrons."}, "notes": ["Sites are numbered by element in the order of the structure's list, and are given only where an element's atoms differ by 0.05 e or more.", "A Bader charge is not an oxidation state: in a salt it's usually smaller, and in an alloy it also counts how the atoms share the space.", "Our own script averages the atoms' charges, and gives any maximum of the density on a bond between two like atoms of a non-metal or metalloid to those atoms.", "Electrons between the atoms, as in an electride, count as an atom's unless the density has a maximum there.", "The values leave out spin–orbit coupling."], "structure": {"cell": {"a": 9.077, "b": 3.953, "c": 8.728, "beta": 106.28}, "sites": [["Cu", "4i", 0.3199, 0, 0.7593], ["Au", "4i", 0.0056, 0, 0.3227], ["Au", "4i", 0.3275, 0, 0.1128], ["Au", "4i", 0.3354, 0, 0.4457], ["In", "2a", 0, 0, 0]], "relaxed_in": "r²SCAN", "starting_structure": "a calculated one from the Alexandria database"}, "values": {"mean_charges_e": {"Cu": 0.35, "Au": -0.26, "In": 0.85}, "charges_of_unlike_sites_e": {"Au1": -0.23, "Au2": -0.4, "Au3": -0.14}, "mean_basin_volumes_Å3": {"Cu": 11.9, "Au": 18.5, "In": 15.5}}, "ground_state": {"method": "r²SCAN", "program": "our DFT code", "energy_above_hull_meV_per_atom": 33, "magnetic_order": "none"}, "run_times": {"this_property": ["Our DFT code, r²SCAN single point with Bader charges (9 atoms, 640 k-points): 22 s on 16 vCPUs (Intel Xeon)."]}}